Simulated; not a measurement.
{"formula": "GaGeO3", "space_group": "P-31m", "property": "surface energy and band edges", "of": {"face": "(1 0 -1 0)", "termination": "GaO2, with Ge2O2 at 1.44 Å beneath it as cut"}, "method": {"name": "r²SCAN on a slab, with HSE06 for the band edges that are marked so", "program": "dft", "known_error": "In our tests on ten faces, ionisation energies were on average 0.4 eV off in HSE06 and 0.8 in r²SCAN, and up to 1.1 and 1.7 too low (MgO), and seven faces' affinities 0.3 and 0.4 eV off on average, and up to 0.9 and 1.2; the surface energy is untested."}, "notes": ["The band edges are the crystal's own, and leave out the face's states in the gap.", "The cut breaks 13.8 Ga–O (1.97 Å) bonds per nm², for the two new faces together.", "The slab is bare and stoichiometric. A learned potential (PET-OMat) chose its cut and starting positions, from which r²SCAN relaxed it, with its middle held. A reconstruction may have been missed.", "The remaining notes are on the crystal's structure and ground state.", "The gap in r²SCAN is typically 20 to 30% too narrow, by our tests."], "structure": {"cell": {"a": 4.956, "c": 5.845}, "sites": [["Ga", "2c", "1/3", "2/3", 0], ["Ge", "2e", 0, 0, 0.2933], ["O", "6k", 0.3378, 0, 0.1868]], "relaxed_in": "r²SCAN", "starting_structure": "a calculated one from the Alexandria database", "slab": {"atoms": 50, "thickness_A": 21.5, "surface_cell": {"a": 4.96, "b": 5.84, "gamma": 90.0}}}, "values": {"surface_energy_J_per_m2": 1.18, "ionisation_energy_eV": 6.94, "electron_affinity_eV": 3.95, "ionisation_energy_hse06_eV": 7.51, "electron_affinity_hse06_eV": 3.58, "gap_at_face_eV": 2.87, "filled_surface_states_above_valence_top_eV": 0.12, "tensile_surface_stress_averaged_over_directions_N_per_m": 1.7, "outer_atoms_move_out_from_slab_middle_A": {"Ga": -0.2, "O": 0.06}}, "ground_state": {"method": "r²SCAN", "program": "dft", "energy_above_hull_meV_per_atom": 44, "magnetic_order": "none"}, "run_times": {"this_property": ["The learned potential PET-OMat, first guess at the structure, which DFT may not use (10 atoms): 11 s on 4 vCPUs (Intel Xeon).", "The learned potential PET-OMat, screening and relaxations of candidate slabs, 3 runs (at most 128 atoms): from 68 s (1 face) to 5.2 min (14 faces) on 16 vCPUs, summing to 7.6 min.", "r²SCAN relaxation in a fixed cell, 2 runs (cell with vacuum): 21 s (30 atoms, 16 k-points, 6 steps) and 41 s (50 atoms, 12 k-points, 4 steps) on 4 vCPUs (AMD EPYC).", "r²SCAN relaxation in a fixed cell (30 atoms, 64 k-points, cell with vacuum, 3 steps): 3 s on one H100 GPU.", "r²SCAN relaxation in a fixed cell (30 atoms, 12 k-points, cell with vacuum, 5 steps): 20 s on 16 vCPUs (Intel Xeon).", "r²SCAN single point (30 atoms, 121 k-points, cell with vacuum): 8 s on 16 vCPUs (AMD EPYC).", "r²SCAN single point, 4 runs: from 6 s (10 atoms, 120 k-points) to 38 s (50 atoms, 20 k-points, cell with vacuum) on 4 vCPUs, summing to 80 s.", "r²SCAN relaxation in a fixed cell, 4 runs (cell with vacuum): from 14 s (40 atoms, 64 k-points, 2 steps) to 53 s (50 atoms, 40 k-points, 5 steps) on 16 vCPUs (AMD EPYC), summing to 1.9 min.", "r²SCAN single point, 7 runs: from 14 s (30 atoms, 15 k-points, cell with vacuum) to 1.9 min (50 atoms, 88 k-points, cell with vacuum) on 16 vCPUs (AMD EPYC), summing to 5.2 min.", "r²SCAN single point, 3 runs: from 9 s (10 atoms, 105 k-points) to 12 s (30 atoms, 9 k-points, cell with vacuum) on 4 vCPUs (AMD EPYC), summing to 32 s.", "HSE06 single point with band energies (10 atoms, 81 k-points, bands at 2 k-points): 16 s on 16 vCPUs (Intel Xeon).", "r²SCAN single point with band energies, 2 runs: 3 s (10 atoms, 81 k-points, bands at 1 k-point) and 81 s (50 atoms, 20 k-points, bands at 38 k-points, cell with vacuum) on 4 vCPUs.", "HSE06 single point, 3 runs (30 atoms, cell with vacuum): from 22 s (9 k-points) to 66 s (15 k-points) on 16 vCPUs (AMD EPYC), summing to 2.1 min.", "Together these used 5.0 vCPU-hours and 3 s of an H100.", "These runs were for 4 cuts of its faces together."]}}